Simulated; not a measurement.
{"material": "Ti₃Pd₅ on ZnSe(001)", "family": "metallic compounds on III–V and II–VI semiconductors", "design": {"semiconductor": "ZnSe", "face": "(001)", "contact": "Ti3Pd5"}, "name": "Ti₃Pd₅ on ZnSe(001)", "semiconductor": "ZnSe", "semiconductor_face": "(001)", "contact": "Ti3Pd5", "contact_structure": "relaxed from COD 1522190", "contact_space_group": "P4/mmm", "spin": "none, so any magnetic order is left out", "terminating_element": null, "segregated_element": null, "method": "Periodic cells of alternating semiconductor and contact, each with two interfaces and its own orientation of the contact, which takes the strain. The learned potential PET-MAD chose each cell's endings and arrangement. Our DFT code then relaxed all but the semiconductor's middle in r²SCAN (PAW, 480 eV). A barrier joins r²SCAN's Fermi level to the bulk's HSE06 band edges through the electrostatic potential in that middle, with spin–orbit coupling in the valence edge. It and the interface energy are means of the cell's two interfaces. The interface energy is against the bulk semiconductor and the strained contact, whose strain energy is the learned potential's, at the chemical potentials given, which are in the middle of any range that is left free, and against the pure element for any added atoms. That with no reservoir has each cell at the potentials that favour it least, of those that the two crystals allow. A relaxation has settled once its forces are under 0.12 eV/Å and the next step promises under 0.03 eV, or once they are under 0.35 eV/Å and two steps have gained under 0.03 eV.", "check_against_measurements": {"summary": "This method failed its comparison with measurements on such contacts. Against 47 published barriers of cleanly laid contacts on III–V crystals, nearly all pure metals and two on an antimony-covered face, it was 0.30 eV off (root mean square), and 0.19 eV too low on average. The difference between two contacts on one crystal was 0.22 eV off, which is worse than the 0.17 eV of predicting none, though the difference between two semiconductors under one metal did beat that. These compounds, the ordered alloys and interface energies are unchecked. So these values are this method's, and aren't known to be a real contact's.", "properties": {}}, "notes": ["with one cell, the barrier is that of the arrangement found, and another search could give a different one", "every interface is clean and at 0 K; the search lets the outer 3 to 4 Å of each crystal mix, which for a reactive metal can take up most or all of the contact, as that may be only 11 Å thick", "the search is short and can miss the lowest arrangement, and the barriers have no image lowering or band bending", "the k-mesh is shifted to leave out the zone's centre, so states at a band's very edge aren't sampled; a negative barrier means that the Fermi level lies in the band, and its size is rough", "VASP supplied the band edges' small steps from the k-mesh to the true extrema, and the spin–orbit shift", "the comparison with measurements above has no II–VI crystal; in a separate one, electron barriers on ZnS, ZnTe and CdTe were nearly 0.4 eV too low"], "caution": "Some of these results are doubtful; see the notes after them.", "electron_barrier_eV": 1.06, "hole_barrier_eV": 1.23, "hse06_band_gap_eV": 2.29, "interface_energy_J_per_m2": 0.48, "interface_energy_with_no_reservoir_J_per_m2": 1.25, "values_are": "means over the cells", "cells_without_a_result": 0, "barrier_standard_error_eV": 0.14, "barrier_standard_error_is": "from the 0.14 eV by which such a contact's cells usually scatter", "chemical_potentials_against_the_elements_eV": {"Zn": -0.85, "Se": -0.85, "Ti": -0.86, "Pd": -0.51}, "cells": [{"contact_face": "(001)", "contact_strains_percent": [-3.3, -3.3], "area_angstrom2": 80.3, "formula": "Pd80Se47Ti46Zn40", "electron_barrier_eV": 1.06, "hole_barrier_eV": 1.23, "interface_energy_J_per_m2": 0.48, "rough_electron_barriers_at_the_semiconductors_upper_and_lower_faces_from_the_field_in_its_middle_eV": [1.18, 0.94], "k_mesh": [4, 4, 1], "largest_force_eV_per_angstrom": 0.118, "relaxation_settled": true, "thickest_mixed_layer_angstrom": 0.5, "contact_atoms": 126, "contact_atoms_over_3.6_angstrom_from_the_semiconductors": 103, "structure_from_the_learned_potential": {"lattice_angstrom": [[4.007, 8.015, 0.0], [-8.015, 4.007, 0.0], [3.339, -1.804, 48.951]], "species": ["Pd", "Pd", "Pd", "Pd", "Pd", "Pd", "Pd", "Pd", "Ti", "Ti", "Ti", "Ti", "Ti", "Ti", "Ti", "Ti", "Pd", "Pd", "Pd", "Pd", "Pd", "Pd", "Pd", "Pd", "Se", "Se", "Se", "Se", "Se", "Zn", "Zn", "Zn", "Zn", "Zn", "Se", "Se", "Se", "Se", "Se", "Zn", "Zn", "Zn", "Zn", "Zn", "Se", "Se", "Se", "Se", "Se", "Zn", "Zn", "Zn", "Zn", "Zn", "Se", "Se", "Se", "Se", "Se", "Zn", "Zn", "Zn", "Zn", "Zn", "Se", "Se", "Se", "Se", "Se", "Zn", "Zn", "Zn", "Zn", "Zn", "Se", "Se", "Se", "Se", "Se", "Zn", "Zn", "Zn", "Zn", "Zn", "Se", "Se", "Se", "Se", "Se", "Zn", "Zn", "Zn", "Zn", "Zn", "Se", "Se", "Se", "Se", "Se", "Zn", "Zn", "Zn", "Zn", "Se", "Se", "Se", "Se", "Se", "Se", "Se", "Ti", "Ti", "Ti", "Ti", "Ti", "Ti", "Zn", "Pd", "Pd", "Pd", "Pd", "Pd", "Pd", "Pd", "Pd", "Pd", "Pd", "Pd", "Pd", "Pd", "Pd", "Pd", "Pd", "Ti", "Ti", "Ti", "Ti", "Ti", "Ti", "Ti", "Ti", "Pd", "Pd", "Pd", "Pd", "Pd", "Pd", "Pd", "Pd", "Pd", "Pd", "Pd", "Pd", "Pd", "Pd", "Pd", "Pd", "Ti", "Ti", "Ti", "Ti", "Ti", "Ti", "Ti", "Ti", "Pd", "Pd", "Pd", "Pd", "Pd", "Pd", "Pd", "Pd", "Ti", "Ti", "Ti", "Ti", "Ti", "Ti", "Ti", "Ti", "Pd", "Pd", "Pd", "Pd", "Pd", "Pd", "Pd", "Pd", "Pd", "Pd", "Pd", "Pd", "Pd", "Pd", "Pd", "Pd", "Ti", "Ti", "Ti", "Ti", "Ti", "Ti", "Ti", "Ti", "Pd", "Pd", "Pd", "Pd", "Pd", "Pd", "Pd", "Pd"], "cartesian_positions_angstrom": [[-3.377, 9.479, -16.116], [-4.441, 2.406, -16.126], [-2.198, 6.392, -15.962], [-5.608, 5.608, -15.984], [0.596, 7.418, -15.958], [-0.354, 0.681, -15.894], [1.529, 4.482, -15.969], [-1.209, 3.572, -15.902], [-3.438, 4.488, -14.88], [-6.417, 3.482, -14.799], [-4.38, 7.477, -14.812], [-1.385, 8.473, -14.736], [2.624, 6.492, -14.755], [-2.389, 1.547, -14.726], [-0.316, 5.502, -14.242], [0.579, 2.52, -14.188], [-4.453, 2.536, -13.395], [-3.349, 9.458, -13.385], [-5.245, 5.386, -13.264], [-2.564, 6.548, -13.249], [-0.316, 0.176, -13.133], [-1.716, 3.56, -13.139], [1.922, 4.495, -13.13], [0.584, 7.824, -13.134], [-0.028, 5.81, -11.564], [0.032, 2.167, -11.523], [-4.064, 10.352, -11.229], [-4.036, 6.205, -11.207], [0.064, 9.681, -11.195], [1.926, 5.989, -9.945], [-1.916, 2.011, -9.933], [-1.978, 5.96, -9.926], [-2.008, 10.007, -9.916], [-6.08, 6.045, -9.889], [2.008, 8.005, -8.52], [-1.969, 3.987, -8.505], [-6.007, 4.021, -8.518], [-1.997, 7.985, -8.517], [1.965, 4.032, -8.489], [-4.003, 8.003, -7.099], [-4.006, 11.996, -7.091], [-4.0, 4.019, -7.098], [0.006, 8.038, -7.093], [-0.004, 4.014, -7.039], [-0.001, 10.033, -5.678], [-4.007, 6.011, -5.677], [-4.004, 10.001, -5.677], [-0.001, 1.985, -5.674], [-0.001, 6.033, -5.669], [2.004, 6.011, -4.25], [-2.004, 2.004, -4.25], [-2.004, 6.011, -4.25], [-2.004, 10.018, -4.25], [-6.011, 6.011, -4.25], [2.004, 8.014, -2.834], [-2.004, 4.007, -2.834], [-2.004, 8.014, -2.834], [-6.011, 4.007, -2.834], [-6.011, 8.014, -2.834], [-4.007, 8.014, -1.417], [0.0, 0.0, -1.417], [0.0, 4.007, -1.417], [0.0, 8.014, -1.417], [-4.007, 4.007, -1.417], [-4.007, 10.018, 0.0], [0.0, 2.004, 0.0], [0.0, 6.011, 0.0], [0.0, 10.018, 0.0], [-4.007, 6.011, 0.0], [-2.004, 6.011, 1.417], [-2.004, 10.018, 1.417], [-6.011, 6.011, 1.417], [2.004, 6.011, 1.417], [-2.004, 2.004, 1.417], [-2.004, 8.014, 2.834], [-6.011, 4.007, 2.834], [-6.011, 8.014, 2.834], [2.004, 8.014, 2.834], [-2.004, 4.007, 2.834], [0.0, 4.007, 4.25], [0.0, 8.014, 4.25], [-4.007, 4.007, 4.25], [-4.007, 8.014, 4.25], [0.0, 0.0, 4.25], [-0.046, 6.013, 5.674], [0.029, 10.026, 5.688], [-3.996, 5.986, 5.673], [-4.012, 10.029, 5.657], [0.003, 2.003, 5.678], [-2.032, 5.915, 7.11], [-1.997, 10.104, 7.06], [1.973, 6.199, 7.039], [-5.99, 5.866, 7.071], [-1.976, 1.919, 7.131], [-2.045, 7.989, 8.445], [-6.022, 8.059, 8.279], [-1.897, 3.948, 8.676], [2.107, 8.033, 8.608], [-6.148, 3.985, 8.595], [0.019, 7.984, 9.746], [-4.085, 3.539, 9.595], [-4.088, 8.442, 9.6], [0.281, 4.05, 10.007], [0.352, 6.123, 11.331], [-0.583, 9.796, 11.323], [-6.474, 6.483, 11.468], [-4.235, 9.549, 11.743], [-2.868, 6.786, 12.219], [2.821, 8.627, 12.192], [-1.913, 3.727, 12.32], [-5.042, 7.566, 13.229], [-2.152, 8.985, 13.318], [1.935, 6.584, 13.303], [-1.007, 5.732, 13.49], [0.015, 2.523, 13.451], [-3.124, 1.787, 13.382], [-3.168, 11.692, 13.748], [-0.092, 7.793, 14.632], [1.01, 4.568, 14.63], [-5.821, 5.643, 14.647], [-4.948, 2.955, 14.627], [-3.022, 6.826, 14.865], [-4.194, 9.584, 14.829], [-2.018, 3.688, 14.897], [2.758, 8.642, 14.894], [0.082, 2.583, 16.388], [-0.952, 5.714, 16.427], [-1.961, 8.936, 16.379], [1.781, 6.573, 16.457], [0.778, 9.779, 16.458], [-2.993, 11.741, 16.453], [-5.176, 7.611, 16.508], [-4.087, 4.734, 16.555], [2.867, 8.644, 17.668], [-4.104, 9.701, 17.731], [-1.044, 10.807, 18.023], [-0.072, 7.725, 17.882], [0.912, 4.612, 17.966], [-6.054, 5.682, 18.016], [-2.998, 6.788, 17.688], [-2.023, 3.702, 17.74], [-0.185, 2.538, 19.168], [-3.23, 11.685, 19.211], [-3.89, 4.878, 19.318], [0.994, 9.715, 19.21], [1.928, 6.621, 19.274], [-4.964, 7.731, 19.279], [-2.097, 8.777, 19.155], [-1.08, 5.72, 19.255], [2.894, 8.665, 21.009], [-3.951, 9.736, 20.999], [-1.045, 10.81, 20.893], [-0.093, 7.813, 20.923], [0.859, 4.48, 20.883], [-6.142, 5.664, 20.892], [-2.92, 6.934, 20.997], [-2.007, 3.604, 20.97], [-0.102, 2.562, 22.388], [-3.06, 11.731, 22.34], [-3.991, 4.834, 22.087], [0.922, 9.721, 22.339], [1.88, 6.574, 22.076], [-5.064, 7.698, 22.147], [-1.959, 8.872, 22.416], [-1.032, 5.694, 22.144], [2.754, 8.327, 23.852], [-4.28, 9.606, 23.853], [-0.874, 11.119, 23.848], [0.006, 7.452, 23.848], [0.936, 4.634, 23.851], [-5.845, 5.824, 23.852], [-3.019, 6.772, 23.856], [-2.11, 3.937, 23.852], [-0.123, 2.57, 25.336], [-3.057, 11.725, 25.368], [-4.002, 4.832, 25.608], [0.932, 9.721, 25.36], [1.907, 6.568, 25.614], [-5.054, 7.707, 25.554], [-1.963, 8.864, 25.314], [-1.04, 5.683, 25.543], [2.902, 8.655, 26.715], [-3.935, 9.738, 26.755], [-1.027, 10.799, 26.797], [-0.07, 7.78, 26.738], [0.857, 4.5, 26.803], [-6.155, 5.684, 26.776], [-2.924, 6.912, 26.727], [-2.044, 3.616, 26.773], [-0.152, 2.56, 28.513], [-3.135, 11.732, 28.49], [-3.982, 4.881, 28.393], [0.96, 9.653, 28.489], [1.929, 6.623, 28.419], [-4.99, 7.714, 28.406], [-1.989, 8.742, 28.531], [-1.058, 5.733, 28.446], [2.903, 8.646, 29.952], [-4.038, 9.71, 29.858], [-1.042, 10.78, 29.758], [-0.036, 7.685, 29.914], [0.932, 4.625, 29.759], [-6.082, 5.716, 29.793], [-2.992, 6.751, 29.931], [-2.078, 3.703, 29.815], [-0.08, 2.695, 31.303], [-2.996, 11.738, 31.29], [-4.11, 4.733, 31.154], [0.883, 9.79, 31.258], [1.943, 6.557, 31.219], [-5.062, 7.685, 31.162], [-2.01, 8.84, 31.31], [-0.997, 5.598, 31.276]]}, "structure_relaxed_in_r2scan": {"lattice_angstrom": [[4.007, 8.015, 0.0], [-8.015, 4.007, 0.0], [3.341, -1.795, 48.9]], "species": ["Pd", "Pd", "Pd", "Pd", "Pd", "Pd", "Pd", "Pd", "Ti", "Ti", "Ti", "Ti", "Ti", "Ti", "Ti", "Ti", "Pd", "Pd", "Pd", "Pd", "Pd", "Pd", "Pd", "Pd", "Se", "Se", "Se", "Se", "Se", "Zn", "Zn", "Zn", "Zn", "Zn", "Se", "Se", "Se", "Se", "Se", "Zn", "Zn", "Zn", "Zn", "Zn", "Se", "Se", "Se", "Se", "Se", "Zn", "Zn", "Zn", "Zn", "Zn", "Se", "Se", "Se", "Se", "Se", "Zn", "Zn", "Zn", "Zn", "Zn", "Se", "Se", "Se", "Se", "Se", "Zn", "Zn", "Zn", "Zn", "Zn", "Se", "Se", "Se", "Se", "Se", "Zn", "Zn", "Zn", "Zn", "Zn", "Se", "Se", "Se", "Se", "Se", "Zn", "Zn", "Zn", "Zn", "Zn", "Se", "Se", "Se", "Se", "Se", "Zn", "Zn", "Zn", "Zn", "Se", "Se", "Se", "Se", "Se", "Se", "Se", "Ti", "Ti", "Ti", "Ti", "Ti", "Ti", "Zn", "Pd", "Pd", "Pd", "Pd", "Pd", "Pd", "Pd", "Pd", "Pd", "Pd", "Pd", "Pd", "Pd", "Pd", "Pd", "Pd", "Ti", "Ti", "Ti", "Ti", "Ti", "Ti", "Ti", "Ti", "Pd", "Pd", "Pd", "Pd", "Pd", "Pd", "Pd", "Pd", "Pd", "Pd", "Pd", "Pd", "Pd", "Pd", "Pd", "Pd", "Ti", "Ti", "Ti", "Ti", "Ti", "Ti", "Ti", "Ti", "Pd", "Pd", "Pd", "Pd", "Pd", "Pd", "Pd", "Pd", "Ti", "Ti", "Ti", "Ti", "Ti", "Ti", "Ti", "Ti", "Pd", "Pd", "Pd", "Pd", "Pd", "Pd", "Pd", "Pd", "Pd", "Pd", "Pd", "Pd", "Pd", "Pd", "Pd", "Pd", "Ti", "Ti", "Ti", "Ti", "Ti", "Ti", "Ti", "Ti", "Pd", "Pd", "Pd", "Pd", "Pd", "Pd", "Pd", "Pd"], "cartesian_positions_angstrom": [[-3.39, 9.475, -16.073], [-4.441, 2.467, -16.08], [-2.25, 6.432, -15.97], [-5.565, 5.547, -15.953], [0.601, 7.417, -15.928], [-0.371, 0.591, -15.916], [1.538, 4.441, -15.935], [-1.247, 3.56, -15.901], [-3.423, 4.508, -14.824], [-6.424, 3.482, -14.721], [-4.378, 7.456, -14.772], [-1.382, 8.49, -14.735], [2.63, 6.463, -14.742], [-2.404, 1.534, -14.755], [-0.317, 5.498, -14.296], [0.564, 2.482, -14.245], [-4.416, 2.514, -13.365], [-3.375, 9.467, -13.347], [-5.225, 5.414, -13.237], [-2.488, 6.538, -13.248], [-0.363, 0.219, -13.173], [-1.68, 3.496, -13.153], [1.894, 4.517, -13.124], [0.541, 7.784, -13.169], [-0.088, 5.808, -11.567], [0.119, 2.182, -11.532], [-4.1, 10.388, -11.213], [-4.029, 6.387, -11.192], [0.086, 9.664, -11.174], [1.874, 5.977, -9.962], [-1.856, 2.013, -9.963], [-2.007, 5.962, -9.933], [-2.025, 9.999, -9.936], [-6.046, 6.019, -9.88], [2.009, 8.006, -8.524], [-1.97, 3.983, -8.509], [-5.999, 4.004, -8.513], [-1.998, 7.991, -8.509], [1.963, 4.031, -8.48], [-4.004, 8.01, -7.101], [-4.008, 11.995, -7.098], [-3.996, 4.012, -7.1], [0.009, 8.046, -7.098], [-0.007, 4.018, -7.038], [0.001, 10.032, -5.668], [-4.007, 6.01, -5.676], [-4.004, 10.006, -5.669], [-0.002, 1.985, -5.67], [-0.001, 6.038, -5.663], [2.004, 6.011, -4.25], [-2.004, 2.004, -4.25], [-2.004, 6.011, -4.25], [-2.004, 10.018, -4.25], [-6.011, 6.011, -4.25], [2.004, 8.014, -2.834], [-2.004, 4.007, -2.834], [-2.004, 8.014, -2.834], [-6.011, 4.007, -2.834], [-6.011, 8.014, -2.834], [-4.007, 8.014, -1.417], [0.0, 0.0, -1.417], [0.0, 4.007, -1.417], [0.0, 8.014, -1.417], [-4.007, 4.007, -1.417], [-4.007, 10.018, 0.0], [0.0, 2.004, 0.0], [0.0, 6.011, 0.0], [0.0, 10.018, 0.0], [-4.007, 6.011, 0.0], [-2.004, 6.011, 1.417], [-2.004, 10.018, 1.417], [-6.011, 6.011, 1.417], [2.004, 6.011, 1.417], [-2.004, 2.004, 1.417], [-2.004, 8.014, 2.834], [-6.011, 4.007, 2.834], [-6.011, 8.014, 2.834], [2.004, 8.014, 2.834], [-2.004, 4.007, 2.834], [0.0, 4.007, 4.25], [0.0, 8.014, 4.25], [-4.007, 4.007, 4.25], [-4.007, 8.014, 4.25], [0.0, 0.0, 4.25], [-0.041, 6.012, 5.671], [0.026, 10.026, 5.679], [-3.991, 5.988, 5.667], [-4.018, 10.029, 5.651], [0.004, 2.004, 5.667], [-2.029, 5.922, 7.123], [-2.003, 10.109, 7.059], [1.97, 6.197, 7.058], [-5.987, 5.872, 7.071], [-1.975, 1.928, 7.132], [-2.04, 8.005, 8.453], [-6.01, 8.051, 8.301], [-1.893, 3.95, 8.671], [2.105, 8.044, 8.6], [-6.172, 3.992, 8.579], [0.022, 8.006, 9.784], [-4.094, 3.558, 9.569], [-4.078, 8.402, 9.655], [0.298, 4.049, 10.045], [0.358, 6.124, 11.308], [-0.615, 9.867, 11.329], [-6.411, 6.43, 11.492], [-4.244, 9.563, 11.803], [-2.836, 6.804, 12.191], [2.803, 8.624, 12.202], [-1.872, 3.74, 12.304], [-5.037, 7.532, 13.254], [-2.122, 8.954, 13.311], [1.89, 6.578, 13.321], [-1.006, 5.741, 13.504], [0.028, 2.535, 13.436], [-3.128, 1.822, 13.372], [-3.194, 11.693, 13.768], [-0.093, 7.825, 14.595], [1.008, 4.569, 14.614], [-5.81, 5.625, 14.632], [-4.961, 2.92, 14.612], [-3.028, 6.803, 14.883], [-4.18, 9.59, 14.857], [-2.03, 3.69, 14.919], [2.757, 8.668, 14.928], [0.086, 2.597, 16.379], [-0.936, 5.742, 16.408], [-1.956, 8.904, 16.386], [1.773, 6.601, 16.434], [0.774, 9.75, 16.472], [-3.014, 11.738, 16.434], [-5.179, 7.601, 16.494], [-4.094, 4.714, 16.544], [2.869, 8.663, 17.676], [-4.113, 9.695, 17.689], [-1.046, 10.792, 18.007], [-0.077, 7.73, 17.902], [0.92, 4.63, 17.938], [-6.054, 5.677, 17.986], [-3.001, 6.766, 17.682], [-2.017, 3.702, 17.72], [-0.157, 2.568, 19.161], [-3.209, 11.679, 19.205], [-3.906, 4.837, 19.302], [0.994, 9.738, 19.224], [1.947, 6.65, 19.251], [-4.968, 7.719, 19.256], [-2.123, 8.764, 19.155], [-1.087, 5.706, 19.229], [2.912, 8.684, 21.017], [-3.996, 9.725, 21.002], [-1.061, 10.782, 20.89], [-0.098, 7.776, 20.909], [0.891, 4.55, 20.879], [-6.12, 5.674, 20.884], [-2.947, 6.862, 21.008], [-2.001, 3.637, 20.984], [-0.075, 2.616, 22.327], [-3.061, 11.728, 22.316], [-4.019, 4.786, 22.112], [0.922, 9.722, 22.31], [1.894, 6.62, 22.113], [-5.06, 7.699, 22.169], [-1.992, 8.826, 22.348], [-1.033, 5.694, 22.184], [2.784, 8.409, 23.847], [-4.27, 9.625, 23.852], [-0.909, 11.054, 23.841], [0.013, 7.47, 23.84], [0.986, 4.663, 23.843], [-5.852, 5.813, 23.843], [-3.038, 6.73, 23.852], [-2.138, 3.914, 23.847], [-0.098, 2.628, 25.371], [-3.059, 11.716, 25.386], [-4.027, 4.778, 25.58], [0.931, 9.713, 25.4], [1.922, 6.629, 25.576], [-5.046, 7.708, 25.532], [-2.004, 8.797, 25.381], [-1.04, 5.686, 25.505], [2.939, 8.693, 26.715], [-3.978, 9.728, 26.748], [-1.053, 10.753, 26.764], [-0.082, 7.743, 26.736], [0.896, 4.573, 26.769], [-6.146, 5.7, 26.741], [-2.962, 6.822, 26.727], [-2.034, 3.644, 26.754], [-0.09, 2.641, 28.515], [-3.075, 11.741, 28.484], [-4.038, 4.798, 28.397], [0.939, 9.689, 28.466], [1.93, 6.649, 28.417], [-5.03, 7.693, 28.414], [-2.014, 8.738, 28.512], [-1.045, 5.698, 28.458], [2.924, 8.682, 29.878], [-4.043, 9.718, 29.828], [-1.053, 10.75, 29.815], [-0.044, 7.689, 29.878], [0.953, 4.662, 29.825], [-6.078, 5.715, 29.859], [-3.015, 6.724, 29.876], [-2.075, 3.696, 29.824], [-0.084, 2.706, 31.305], [-3.047, 11.724, 31.282], [-4.081, 4.723, 31.156], [0.906, 9.745, 31.238], [1.975, 6.643, 31.212], [-5.014, 7.71, 31.166], [-2.049, 8.757, 31.289], [-1.033, 5.637, 31.274]]}}], "notes_on_the_results": {"notes": ["in cell 1 the two interfaces together are rich in the semiconductor's anions, as the search could choose among a face's endings and add atoms; a real contact with fewer to draw on could have another barrier", "the search could add or remove atoms at the chemical potentials given, as if from a reservoir, and the interface energy includes what that gained; had the two crystals been their only source, with pure elements left over, the same cells would give 1.25 J/m², or less if those elements reacted in turn", "the calculated gap is 0.2 to 0.4 eV narrower than the measured one"]}, "run_times": ["structure search with the learned potential PET-MAD (213 atoms): 1,018 s on 16 vCPUs (AMD EPYC).", "r²SCAN relaxation in our DFT code (213 atoms): 802 s on 60 vCPUs (Intel Xeon).", "r²SCAN single point in our DFT code (213 atoms): 1,969 s on 60 vCPUs (AMD EPYC)."]}